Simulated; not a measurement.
{"formula": "BiAl(BO3)2", "space_group": "C2", "property": "surface energy and band edges", "of": {"face": "(1 1 -1)", "terminations": ["Bi, with 2 O at 0.71 Å beneath it as cut", "Al, with O at 0.21 Å beneath it as cut"]}, "method": {"name": "r²SCAN on a slab", "program": "dft"}, "notes": ["The slab's two sides differ, so its energy and stress are their means, and any pair of numbers is in the order of the terminations.", "The slab is bare and stoichiometric. A learned potential (PET-OMat) chose its cut.", "The values leave out spin–orbit coupling.", "The remaining notes are on the crystal's structure and ground state.", "With spin–orbit coupling a gap in r²SCAN is usually too narrow, so it needn't be nearer the real one than the gap without."], "caution": "Some of these results are doubtful; see the notes after them.", "values": {"mean_surface_energy_J_per_m2": null, "ionisation_energy_eV": null, "electron_affinity_eV": null}, "structure": {"cell": {"a": 7.521, "b": 5.416, "c": 6.883, "beta": 105.89}, "sites": [["Bi", "2a", 0, 0, 0], ["Al", "2b", 0, 0.7325, 0.5], ["B", "4c", 0.2474, 0.5785, 0.2807], ["O", "4c", 0.1011, 0.9245, 0.7102], ["O", "4c", 0.1571, 0.5525, 0.4228], ["O", "4c", 0.2059, 0.7332, 0.1169]], "relaxed_in": "r²SCAN", "starting_structure": "a calculated one, made by putting other elements into a structure from the Materials Project or the Crystallography Open Database and relaxing it with the learned potential PET-OMat", "slab": {"atoms": 50, "thickness_A": 19.7, "surface_cell": {"a": 4.63, "b": 7.39, "gamma": 90.5}}}, "ground_state": {"method": "r²SCAN", "program": "dft", "energy_above_hull_meV_per_atom": 26, "magnetic_order": "none"}, "notes_on_the_results": {"notes": ["As cut, the slab has an electric field inside, from a polar cut or from charge that passes between its sides, and it wasn't relaxed. Another termination of this face needn't have one. Such a field tilts a slab's levels, and makes its energy depend on its thickness. So its figures are unreliable, and none is given as a value.", "The cut breaks 2.9 Al–O (1.72 Å) and 2.9 Bi–O (2.36 Å) bonds per nm², besides 2.9 Bi–O (2.85 Å) contacts, for the two new faces together.", "The remaining notes are on the crystal's structure and ground state.", "Without spin–orbit coupling, a wide gap in r²SCAN of an oxide of Bi is typically within about 10% of the measured edge of absorption."], "on_the_method": {"known_error": "None applies, since it gives no value."}}, "run_times": {"this_property": ["The learned potential PET-OMat, first guess at the structure, which DFT may not use (10 atoms): 13 s on 4 vCPUs (Intel Xeon).", "The learned potential PET-OMat, screening and relaxations of candidate slabs, 5 runs (at most 128 atoms): from 2.3 min (1 face) to 7.7 min (12 faces) on 16 vCPUs, summing to 20 min.", "r²SCAN single point, 10 runs: from 11 s (60 atoms, 6 k-points, cell with vacuum) to 2.2 min (50 atoms, 96 k-points, cell with vacuum) on 16 vCPUs, summing to 6.4 min.", "r²SCAN single point, 4 runs: from 7 s (10 atoms, 90 k-points) to 57 s (60 atoms, 12 k-points, cell with vacuum) on 4 vCPUs, summing to 1.8 min.", "r²SCAN single point, 5 runs: from 7 s (10 atoms, 120 k-points) to 79 s (50 atoms, 12 k-points, cell with vacuum) on 4 vCPUs, summing to 2.0 min.", "r²SCAN relaxation in a fixed cell, 5 runs (cell with vacuum): from 23 s (50 atoms, 6 k-points, 8 steps) to 68 s (70 atoms, 6 k-points, 8 steps) on 16 vCPUs, summing to 3.2 min.", "r²SCAN single point with band energies, 3 runs (12 k-points, bands at 22 k-points, cell with vacuum): from 37 s to 2.0 min (both of those: 70 atoms) on 16 vCPUs, summing to 3.6 min.", "r²SCAN single point with band energies, 2 runs (10 atoms, 48 k-points, bands at 1 k-point): 4 s each on 4 vCPUs (AMD EPYC).", "HSE06 single point with band energies (10 atoms, 48 k-points, bands at 3 k-points): 8 s on 16 vCPUs (AMD EPYC).", "HSE06 single point, 3 runs (6 k-points, cell with vacuum): from 48 s (60 atoms) to 59 s (50 atoms) on 16 vCPUs (AMD EPYC), summing to 2.8 min.", "r²SCAN relaxation in a fixed cell (50 atoms, 6 k-points, cell with vacuum, 8 steps): 2.6 min on 4 vCPUs (Intel Xeon Platinum 8488C).", "Together these used 10 vCPU-hours.", "These runs were for 6 cuts of its faces together."]}}